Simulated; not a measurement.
{"what": "The passage of one Ta atom through monolayer 1H-TaS₂ with one S vacancy in the upper face.", "series": ["Metals through monolayer 1H-TaS₂ with one S vacancy in the upper face (the metal changes)", "Ta through openings in monolayer 1H-TaS₂ (the opening changes)", "Ta through sheets with one chalcogen vacancy in the upper face (the sheet changes)"], "method": "Plane-wave PAW DFT in our DFT code, with a smooth cutoff about 330 eV, Gaussian smearing of 0.1 eV, a dipole correction and a search for lower electronic states at each minimum and top. Structures, and every value that names no other method, are from rev-vdW-DF2 on a shifted 2×2 k-mesh, at its own lattice constant. The values of r²SCAN+rVV10, RPBE are single points at those structures, and not their own minima or saddles. RPBE has no dispersion. In our tests r²SCAN+rVV10 made cells of this sheet magnetic with no guest, which is probably false and makes that method's values noisy. Each value under energies includes the change that rev-vdW-DF2 gave on a shifted 4×4 k-mesh. The periodic cell is neutral, with one guest, and the sheet free-standing, with no substrate, metal film or field. Energies are static, with no zero-point or thermal terms, and with collinear spin and no spin–orbit coupling.", "search": "The learned potential PET-MAD-S 1.6 proposed the structures: it dropped the atom on up to ten spots of each face (or of one, where they're alike) and put it at 16 random places in the sheet, all within 2.5 Å of the defect's middle, and relaxed 14 ways through, of which 2 had their minima relaxed in DFT. The minima and tops given here were then relaxed in rev-vdW-DF2, with every atom free and the cell fixed, the tops by a climbing elastic band. The atom was also dropped into the widest channel, and straight over the potential's best landing, in rev-vdW-DF2 itself. The path is the lowest over all those hops, which may be joined through copies by symmetry. Hops that looked far lower than the highest weren't climbed. No path was tried on which the atom stays behind in place of one of the sheet's, so a lower route may exist.", "lab_check": "The barriers are unchecked, as we found no measured one for a metal's passage through a known opening. Against related measurements, mostly on supported sheets or bulk crystals, r²SCAN+rVV10 missed two of our marks. Taking a top under the free atom's energy plus 0.3 eV as passable, it gave 4 of 5 reported outcomes (3 of them inferred with DFT's help), but not the only one that was blocked, Au at bilayer silica. For K on graphene it gave a binding 46% (0.46 eV) stronger, and a height just over 7% lower, than those on graphite, against marks of 25% and 7%. It met our marks on 6 bond lengths in graphene's holes (1.2% off on average; 4 are EXAFS fits of N-doped carbon powders) and on adatoms' sites and magnetism (5 of 6 right, but not Co's site).", "known_errors": "The search can miss a lower path or minimum. A second one, with other random starts and twice the effort, moved 5 of 58 random cases' barriers by over 0.1 eV: one down by 0.4 eV (53%), and four up by 8 to 14%. Another learned potential led DFT to a barrier over 0.1 eV lower in 2 of 27 (by 4 to 5%), and to such a deeper minimum in 1 of 28 (by 7% of its binding). Cells about twice as large moved 10 barriers by 0.05 eV on average (1.5% of their mean, but 45% of the smallest), and their binding energies by up to 7%, though the cases that depend most on the k-mesh weren't among them. In 4 cases VASP, on the same structures, differed by up to 0.02 eV in the barrier (at most 8%) and up to 0.13 eV in the binding energy (29% of that one).", "definitions": "A minimum counts if the guest has pulled none of the sheet's atoms from its place and lies within 3.3 Å of the defect's axis, or else only where no other was found. A landing is the lowest such one that an atom dropped from that side relaxed into, which can lie within the sheet, or at which the proposed paths stopped at over 2.1 Å from the middle on that side, if the way from there has the same top. A barrier is the path's top over that landing, so it leaves out the energy to get away again afterwards. The binding energy is the free atom's and the empty sheet's, less that of the deepest minimum that counts, which needn't lie on the path. A height is over the sheet's middle plane, as that lies about the atom. The solid metal is bcc Ta.", "empty_sheet": {"cell": "Ta16S31", "unstrained_lattice_constant_A": 3.325, "faces_are_alike": false, "widest_straight_channel_radius_to_the_nuclei_A": 1.9, "cell_moment_muB": {"rev-vdW-DF2": 0.0, "r²SCAN+rVV10": 0.07, "RPBE": 0.0}, "work_function_of_the_upper_face_eV": 5.92, "about": "This is the lowest form that was found from starts near the plain cut. One whose atoms have hopped to other sites could be lower.", "largest_move_as_the_opening_relaxed_A": 0.66}, "free_atom_moment_muB": {"rev-vdW-DF2": 3.0, "r²SCAN+rVV10": 3.0, "RPBE": 3.0}, "energies": {"barrier_from_above_eV": {"rev-vdW-DF2": 2.04, "r²SCAN+rVV10": 2.07, "RPBE": 2.22}, "barrier_from_below_eV": {"rev-vdW-DF2": 1.72, "r²SCAN+rVV10": 1.88, "RPBE": 1.84}, "binding_energy_eV": {"rev-vdW-DF2": 6.86, "r²SCAN+rVV10": 6.63, "RPBE": 6.05}, "top_over_the_free_atom_eV": {"rev-vdW-DF2": -4.81, "r²SCAN+rVV10": -4.56, "RPBE": -3.83}, "deepest_minimum_over_the_solid_metal_eV": {"rev-vdW-DF2": 1.4}, "top_over_the_solid_metal_eV": {"rev-vdW-DF2": 3.44}, "deepest_minimum_over_an_adatom_on_the_perfect_sheet_eV": {"rev-vdW-DF2": 0.48, "r²SCAN+rVV10": 0.32, "RPBE": 0.33}, "top_over_an_adatom_on_the_perfect_sheet_eV": {"rev-vdW-DF2": 2.52, "r²SCAN+rVV10": 2.39, "RPBE": 2.55}}, "agreement": {"barrier_from_above": "The 3 functionals span 0.18 eV (9% of rev-vdW-DF2's value), and agree on the sign.", "binding_energy": "The 3 functionals span 0.81 eV (12% of rev-vdW-DF2's value), and agree on the sign.", "top_over_the_free_atom": "The 3 functionals span 0.98 eV (20% of rev-vdW-DF2's value), and agree on the sign."}, "rates": {"about": "log₁₀ of the passages a second of an atom at the upper landing, by Arrhenius's law with an assumed, and not calculated, attempt frequency of 10¹³ per second. It leaves out getting away on the far side, and the atom's leaving by easier ways.", "at_100_C": {"rev-vdW-DF2": -14.6, "r²SCAN+rVV10": -15.0, "RPBE": -17.0, "spread_in_decades": 2.4}, "at_400_C": {"rev-vdW-DF2": -2.3, "r²SCAN+rVV10": -2.5, "RPBE": -3.6, "spread_in_decades": 1.3}}, "landing_from_above": {"height_A": 2.01, "nearest_neighbours_A": {"S": [2.38, 2.38], "Ta": [2.67, 2.67, 3.31]}, "guest_hirshfeld_moment_muB": 0.0, "guest_bader_charge_e": 0.72, "largest_move_of_a_sheet_atom_A": 0.87, "cell_moment_muB": {"rev-vdW-DF2": 0.0, "r²SCAN+rVV10": 0.82, "RPBE": 0.0}, "work_function_of_the_upper_face_eV": 5.47}, "landing_from_below": {"height_A": -2.2, "nearest_neighbours_A": {"S": [2.27, 2.31, 2.31], "Ta": [2.87, 2.87, 3.07]}, "guest_hirshfeld_moment_muB": 0.0, "guest_bader_charge_e": 1.19, "largest_move_of_a_sheet_atom_A": 0.26, "cell_moment_muB": {"rev-vdW-DF2": 0.0, "r²SCAN+rVV10": 1.27, "RPBE": 0.0}, "work_function_of_the_upper_face_eV": 5.85}, "top_of_the_path": {"height_A": -0.4, "nearest_neighbours_A": {"S": [2.38, 2.42, 2.49, 2.52, 2.57], "Ta": [2.72, 2.78, 2.96, 3.25]}, "guest_hirshfeld_moment_muB": 0.0, "guest_bader_charge_e": 1.38, "sheet_bonds_opened": ["S–Ta from 2.38 to 4.29 Å", "S–Ta from 2.42 to 3.09 Å", "S–Ta from 2.50 to 4.91 Å"], "sheet_bonds_made": ["S–Ta from 4.33 to 2.61 Å", "S–Ta from 3.88 to 2.43 Å"], "largest_move_of_a_sheet_atom_A": 2.21, "cell_moment_muB": {"rev-vdW-DF2": 0.0, "r²SCAN+rVV10": 0.68, "RPBE": 0.0}, "work_function_of_the_upper_face_eV": 5.66, "energy_of_bending_the_sheet_alone_eV": 4.81}, "path": {"about": "From above to below, in rev-vdW-DF2, without the finer mesh. Energies count from the landing from above, and the images' include the smearing's entropy.", "steps": [{"minimum_eV": 0.0, "height_A": 2.01, "nearest_neighbours_A": {"S": [2.38, 2.38], "Ta": [2.67, 2.67, 3.31]}}, {"hop": "not climbed, as it looked far lower than the highest"}, {"minimum_eV": 0.18, "height_A": 1.48, "nearest_neighbours_A": {"S": [2.4, 2.46, 2.54], "Ta": [2.67, 2.73, 3.27, 3.54]}}, {"hop": "climbed", "top_eV": 1.53, "images_height_A": [1.48, 1.45, 1.4, 1.32, 0.84, 0.57], "images_eV": [0.18, 0.29, 1.12, 1.55, 0.86, 0.68], "images_cell_moment_muB": [0, 0, 0, 0, 0, 0]}, {"minimum_eV": 0.68, "height_A": 0.57, "nearest_neighbours_A": {"S": [2.35, 2.4, 2.41, 2.45], "Ta": [2.67, 3.03, 3.24, 3.29]}}, {"hop": "climbed", "top_eV": 1.04, "images_height_A": [0.57, 0.69, 0.47, 0.65, 0.65, 0.65, 0.65], "images_eV": [0.68, 0.8, 1.05, 0.95, 0.87, 0.78, 0.75], "images_cell_moment_muB": [0, 0, 0, 0, 0, 0, 0]}, {"minimum_eV": 0.74, "height_A": 0.65, "nearest_neighbours_A": {"S": [2.28, 2.31, 2.4, 2.45], "Ta": [2.75, 2.97, 3.19, 3.29]}}, {"hop": "climbed", "top_eV": 1.24, "images_height_A": [0.65, 0.73, 0.53, 0.35, 0.63], "images_eV": [0.75, 0.91, 1.25, 0.79, 0.57], "images_cell_moment_muB": [0, 0, 0, 0, 0]}, {"minimum_eV": 0.57, "height_A": 0.63, "nearest_neighbours_A": {"S": [2.34, 2.35, 2.41, 2.54, 2.57], "Ta": [2.75, 3.0, 3.12, 3.37, 3.51]}}, {"hop": "climbed", "top_eV": 2.08, "images_height_A": [0.63, 0.27, 0.05, -0.4, -0.85, -1.45, -1.52, -1.46, -1.6], "images_eV": [0.57, 0.78, 1.13, 2.08, 1.73, 1.32, 0.79, 0.56, 0.18], "images_cell_moment_muB": [0, 0, 0, 0, 0, 0, 0, 0, 0]}, {"minimum_eV": 0.17, "height_A": -1.6, "nearest_neighbours_A": {"S": [2.4, 2.45, 2.53], "Ta": [2.67, 2.73, 3.27, 3.53]}}, {"hop": "climbed", "top_eV": 0.41, "images_height_A": [-1.6, -1.69, -1.83, -2.09, -2.2], "images_eV": [0.18, 0.26, 0.42, 0.4, 0.35], "images_cell_moment_muB": [0, 0, 0, 0, 0]}, {"minimum_eV": 0.31, "height_A": -2.2, "nearest_neighbours_A": {"S": [2.27, 2.31, 2.31], "Ta": [2.87, 2.87, 3.07]}}], "crosses_this_far_from_the_axis_A": 1.6}, "structures": {"about": "Cartesian positions in Å, from rev-vdW-DF2, of the guest and of 24 of the sheet's atoms about its way.", "cell": [[13.302, 0.0, 0.0], [-6.651, 11.52, 0.0], [0.0, 0.0, 17.0]], "empty": ["Ta -1.92 1.11 -0.05", "S 0.00 0.00 -0.91", "Ta -3.37 3.79 0.00", "S -1.64 2.89 1.57", "S -1.68 2.93 -1.62", "Ta 0.00 -2.22 -0.06", "S 1.67 -2.86 1.57", "S 1.70 -2.92 -1.63", "Ta 1.93 1.11 -0.06", "S 3.31 -0.02 1.57", "S 3.38 -0.01 -1.63", "Ta 0.00 3.83 -0.02", "S 1.64 2.88 1.57", "S 1.68 2.93 -1.63", "S 0.00 5.74 1.56", "S 0.00 5.75 -1.57", "Ta 3.33 -1.92 -0.02", "Ta 4.97 1.02 0.00", "Ta 3.36 3.80 0.00", "S -3.32 -0.02 1.57", "S -3.37 -0.01 -1.62", "Ta -3.32 -1.92 -0.02", "S -1.67 -2.86 1.57", "S -1.70 -2.92 -1.63"], "landing_from_above": ["Ta 0.00 1.16 1.92", "Ta -1.60 0.91 -0.20", "S 0.00 -0.05 -1.78", "Ta -3.34 3.86 0.02", "S -1.68 2.82 1.62", "S -1.66 2.91 -1.58", "Ta 0.00 -1.92 -0.12", "S 1.61 -2.81 1.54", "S 1.66 -2.91 -1.62", "Ta 1.60 0.91 -0.20", "S 3.17 -0.01 1.54", "S 3.40 -0.02 -1.62", "Ta 0.00 3.86 0.02", "S 1.68 2.82 1.62", "S 1.66 2.91 -1.58", "S 0.00 5.73 1.61", "S 0.00 5.76 -1.54", "Ta 3.26 -1.91 -0.04", "Ta 4.94 0.95 0.05", "Ta 3.34 3.86 0.02", "S -3.17 -0.01 1.54", "S -3.40 -0.02 -1.62", "Ta -3.26 -1.91 -0.04", "S -1.61 -2.81 1.54", "S -1.66 -2.91 -1.62"], "landing_from_below": ["Ta 0.00 1.68 -2.21", "Ta -1.82 1.13 -0.06", "S 0.00 -0.24 -1.00", "Ta -3.38 3.86 0.00", "S -1.63 2.91 1.52", "S -1.81 3.05 -1.75", "Ta 0.00 -2.26 0.14", "S 1.74 -2.90 1.66", "S 1.67 -2.94 -1.53", "Ta 1.82 1.13 -0.06", "S 3.25 -0.01 1.56", "S 3.31 -0.01 -1.65", "Ta 0.00 3.91 -0.10", "S 1.63 2.91 1.52", "S 1.81 3.05 -1.75", "S 0.00 5.74 1.53", "S 0.00 5.81 -1.63", "Ta 3.31 -1.89 -0.01", "Ta 4.94 0.95 -0.02", "Ta 3.38 3.86 0.00", "S -3.25 -0.01 1.56", "S -3.31 -0.01 -1.65", "Ta -3.31 -1.89 -0.01", "S -1.74 -2.90 1.66", "S -1.67 -2.94 -1.53"], "top_of_the_path": ["Ta 0.50 1.20 -0.60", "Ta -1.99 1.14 0.63", "S -0.05 -0.13 1.30", "Ta -3.24 3.82 0.04", "S -1.62 3.12 1.82", "S -1.44 2.60 -1.39", "Ta 0.06 -2.02 -0.36", "S 1.68 -2.85 1.25", "S 1.62 -3.31 -1.96", "Ta 3.15 1.22 -1.21", "S 3.34 -0.03 0.81", "S 1.52 -0.54 -1.95", "Ta 0.05 4.06 -0.02", "S 1.66 2.55 1.14", "S 1.71 3.10 -1.84", "S 0.00 5.89 1.53", "S 0.01 5.81 -1.68", "Ta 3.22 -2.11 -0.51", "Ta 5.31 1.26 0.60", "Ta 3.31 4.02 0.01", "S -3.49 -0.19 1.86", "S -3.27 0.07 -1.30", "Ta -3.37 -1.96 0.03", "S -1.55 -2.84 1.40", "S -1.74 -2.83 -1.71"]}, "run_times": ["relaxation with rev-vdW-DF2 in our DFT code (3 atoms): 9 s on 8 vCPUs (AMD EPYC).", "starting structures, relaxed by the learned potential PET-MAD-S 1.6 (47 atoms): 53 s on 4 vCPUs (AMD EPYC).", "rev-vdW-DF2 relaxations in our DFT code, with searches for lower electronic states, 32 runs (47 to 48 atoms): 70 to 332 s each on 16 vCPUs (AMD EPYC, Intel Xeon).", "a search for resting places and paths, by the learned potential PET-MAD-S 1.6 (48 atoms): 1,050 s on 8 vCPUs (Intel Xeon).", "rev-vdW-DF2 climbing elastic band in our DFT code, with a search for lower electronic states at its top, 9 runs (48 atoms): 198 to 1,060 s each on 16 vCPUs (AMD EPYC, Intel Xeon).", "single points in our DFT code, with searches for lower electronic states, by rev-vdW-DF2, r²SCAN+rVV10, RPBE, 5 runs (1 to 48 atoms): 77 to 1,301 s each on 16 vCPUs (AMD EPYC, Intel Xeon).", "single points in our DFT code, with searches for lower electronic states, by rev-vdW-DF2 (47 atoms): 82 s on 16 vCPUs (Intel Xeon).", "rev-vdW-DF2 relaxation of the solid metal in our DFT code (1 atoms): 13 s on 8 vCPUs (AMD EPYC)."]}